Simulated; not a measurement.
{"formula": "CsRbGeO2S", "space_group": "C2/m", "property": "relaxed structure and formation energy", "method": {"name": "r²SCAN", "program": "dft", "known_error": "On oxides and halides in our tests, it missed measured formation enthalpies by 0.07 eV per atom and volumes by 1% on average. Its competing phases and elements may have used any of our builds. Put on one zero, their energies agreed within 0.13 meV per atom in nine of ten, but about one magnetic run in fifty ended in another state."}, "notes": ["A learned potential took the relaxation's first steps, and DFT finished it. No distortion of lower symmetry was looked for, except any that an order of spins or orbitals brings, so the crystal may be unstable against one.", "The hull is built from a list of measured and predicted phases of these elements, in the same method. Most of those were relaxed by a learned potential and then loosely by DFT, which in a few left the potential's cell as it was.", "A label such as O1 counts that element's sites, in the structure's order.", "Our list of phases has no other structure of this formula, so none was compared.", "The gap in r²SCAN is typically 20 to 30% too narrow, by our tests."], "values": {"formation_energy_eV_per_atom": -1.642, "energy_above_hull_meV_per_atom": 23, "cohesive_energy_eV_per_atom": 3.97, "band_gap_eV": 3.43, "gap_is_direct": false, "least_direct_gap_eV": 3.61, "density_g_per_cm3": 3.96, "volume_Å3_per_atom": 24.8, "magnetic_order": "none", "dimensions_of_bonding": 3, "is_polar": false, "nearest_neighbours_Å": {"Ge–O": 1.72, "Ge–S": 2.16, "Rb–O": 2.86, "Cs–O": 3.15}, "neighbours": {"Cs": "5 O (1 at 3.15, 2 at 3.24 and 2 at 3.34 Å) and 2 S at 3.46 and 3.52 Å", "Rb": "4 O (1 at 2.86, 1 at 3.03 and 2 at 3.64 Å), 3 S (1 at 3.30 and 2 at 3.32 Å), 1 Rb at 3.51 Å and 1 Ge at 3.66 Å", "Ge": "3 O (1 at 1.72 and 2 at 1.85 Å) and 1 S at 2.16 Å [GeO₃S tetrahedron, angles 87 to 119°]", "O1": "2 Ge at 1.85 Å (93° apart), 2 Cs at 3.24 Å and 2 Rb at 3.64 Å", "O2": "1 Ge at 1.72 Å, 2 Rb at 2.86 and 3.03 Å and 3 Cs (1 at 3.15 and 2 at 3.34 Å)", "S": "1 Ge at 2.16 Å, 3 Rb (1 at 3.30 and 2 at 3.32 Å) and 2 Cs at 3.46 and 3.52 Å"}, "shortest_distances_of_other_pairs_Å": {"Ge–Ge": 2.68, "Cs–Ge": 3.79, "Cs–Rb": 3.83}, "lowest_mixture_of_other_formulas": [{"formula": "Cs4Ge3O8", "space_group": "P-1", "share_of_atoms": 0.625, "formation_energy_eV_per_atom": -1.919, "structure_is_by_analogy": true}, {"formula": "Rb4GeS4", "space_group": "P-43n", "share_of_atoms": 0.375, "formation_energy_eV_per_atom": -1.242, "structure_is_by_analogy": true}], "energy_above_that_mixture_meV_per_atom": 23}, "structure": {"cell": {"a": 12.363, "b": 6.571, "c": 9.297, "beta": 128.01}, "sites": [["Cs", "4i", 0.2475, 0, 0.8606], ["Rb", "4i", 0.4432, 0, 0.6326], ["Ge", "4i", 0.116, 0, 0.1723], ["O", "4g", 0, 0.1946, 0], ["O", "4i", 0.2743, 0, 0.2208], ["S", "4i", 0.1065, 0, 0.3963]], "relaxed_in": "r²SCAN", "before_relaxation": {"source": "a calculated one from the Open Quantum Materials Database", "space_group": "C2/m", "cell": {"a": 12.451, "b": 6.513, "c": 9.28, "beta": 127.98}, "sites": [["Cs", "4i", 0.2387, 0, 0.8521], ["Rb", "4i", 0.4456, 0, 0.6415], ["Ge", "4i", 0.1182, 0, 0.1729], ["O", "4g", 0, 0.2, 0], ["O", "4i", 0.2752, 0, 0.2174], ["S", "4i", 0.1114, 0, 0.4009]]}}, "notes_on_the_results": {"notes": ["Through its 3 O and 1 S, Ge shares an edge with 1 Ge. That count leaves out Cs and Rb.", "The formation energy is relative to bcc Cs, bcc Rb, diamond Ge, O₂ molecules and orthorhombic S₈.", "No moments survive from a start with parallel spins.", "The band gap is indirect, from the zone-boundary point k = (1, 0, 0) to Γ. The least direct gap lies at Γ. Here k is in the reciprocal axes of the conventional cell."]}, "run_times": {"relaxation_and_ground_state": ["The learned potential PET-MAD, first guess at the structure, which DFT may not use (12 atoms): 23 s on 4 vCPUs (AMD EPYC).", "r²SCAN single point, 2 runs (12 atoms): 10 s (36 k-points, spin-polarised) and 18 s (144 k-points) on 4 vCPUs (Intel Xeon).", "r²SCAN relaxation (12 atoms, 36 k-points, 5 steps): 14 s on 4 vCPUs (Intel Xeon).", "r²SCAN single point with band energies (12 atoms, 36 k-points, bands at 86 k-points): 9 s on 16 vCPUs (Intel Xeon).", "r²SCAN single point with band energies (12 atoms, 36 k-points, bands at 10 k-points): 7 s on 4 vCPUs (Intel Xeon).", "Together these used 7.2 vCPU-minutes."]}}